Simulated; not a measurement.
{"material": "amorphous SiO₂/largely crystalline HfO₂ with an oxide layer of 50% Hg and 50% Zr", "family": "dipole layers between amorphous silica and largely crystalline hafnia", "design": {"dopant": "Zr", "codopant": "Hg", "share": 50}, "added_cations_1e14_per_cm2": {"Hg": 3.63, "Zr": 3.63}, "method": "Learned potentials made this structure. NEP89 quenched the two films, and PET-MAD relaxed them, and then, with every mass set to 25 u, melted the middle of the stack at 5000 K, held it at 3200 K for 4.5 ps, cooled it to 1400 K in 9 ps and then to 100 K, and relaxed it. r²SCAN at 500 eV (PAW, Γ point, dipole correction) then relaxed it for up to 12 steps, towards 0.12 eV/Å. Atoms tagged 0 stayed where the potentials put them, and those tagged 2 moved as one body. The undoped stacks' and crystalline oxides' values were calculated beforehand in the DFT code, with the same PAW files. A threshold shift is the vacuum step of a blank, which is the same stack with a layer of HfO₂, less this stack's.", "check_against_measurements": "This method missed its check: for six elements, differences between mean shifts were 0.32 V off, where 0.25 was allowed and predicting no change gives 0.44. That supports a large change's direction, and not its size. The other quantities are unchecked. No measured shift was compared for Hg. No measured shift was compared for Zr.", "limits": "There is no silicon channel, gate metal or fixed charge, and the layer was put at the interface by hand. The potentials have no explicit long-range electrostatics. PET-MAD's energies favour large dipoles more than r²SCAN's do, so it probably exaggerates differences between layers. The slab's free faces can set its gap. The melt's height is fixed by an assumed volume for each oxide, which the added thickness mostly repeats.", "note": "This is one small glass. Its step scatters from glass to glass by 0.6 to 1.2 V, depending on the layer, so only the mean of many is a prediction. A state's shares are as the DFT code divides it among the atoms, and another division would give other shares.", "zero_of_the_shifts": "The blank only adds HfO₂ to HfO₂, which should shift nothing, yet its vacuum step lies 0.26 ± 0.05 V from that of the stack with no layer, for an unknown cause. So the zero of these shifts is unsure by about that much, and those from the blank were mostly more negative than the measured ones.", "left_out_of_the_mean_because": "the gap was under 0.2 eV", "r2SCAN": {"vacuum_step_hafnia_less_silica_eV": -1.922, "slab_gap_eV": 0.07, "highest_filled_state_shares": {"Si": 0.04, "O": 0.88, "Hf": 0.0, "Zr": 0.0, "Hg": 0.08}, "lowest_empty_state_shares": {"Si": 0.0, "O": 0.73, "Hf": 0.03, "Zr": 0.01, "Hg": 0.22}, "threshold_shift_V": 0.504, "largest_force_left_eV_per_angstrom": 0.082, "dopants": {"Hg": {"effective_coordination_number": 2.21, "oxygen_bond_angstrom": 2.09, "share_of_its_oxygens_on_Si": 0.38, "share_of_its_oxygens_on_Hf": 0.5}, "Zr": {"effective_coordination_number": 4.92, "oxygen_bond_angstrom": 2.064, "share_of_its_oxygens_on_Si": 0.32, "share_of_its_oxygens_on_Hf": 0.63}}, "Si_O_Si_bridges": 41, "oxygens_on_one_Si": 14, "O_O_bonds": 0}, "structure_from_the_learned_potentials": {"cell_angstrom": [10.5, 10.5, 29.0], "elements": "Si O O Si Si Si Si O O Si Si O Si O O O O O O Si O O Si O O O O Si O Si O Si O O O O O O Si O O O Si O Si O Si Si O Si O Si Si O O Si O O O O O O O Si O Si O O O O O O O O O Hf Hf Hf O O O Hf O Hf O Hf O Hf Hf Hf O O O Hf O O Hf Hf O O Hf Hf O O O Hf O O Hf O O Hf O O O O O Hf Hf O O Hf O O Hf O O Hf Hf O O O O O O O O O O O Hf O O O Zr O Zr Zr O O O O O Hg Hg O O Hg O O O Zr Hg O", "tags": "00011000001101010111011001100101111101110100111110001101111001001010101012121222221222212211211211212121112211121121212211221222211121121121112211111111111111111111", "positions_angstrom": [[0.76, 0.581, 5.772], [4.452, 4.374, 7.938], [8.65, 3.185, 6.661], [4.345, 2.457, 10.771], [9.8, 5.563, 10.051], [4.683, 7.5, 6.472], [5.706, 1.906, 5.865], [0.191, 9.733, 6.479], [2.17, 0.05, 5.12], [8.631, 1.666, 6.072], [7.002, 6.717, 10.641], [4.293, 8.016, 10.321], [9.533, 9.768, 7.622], [2.693, 1.183, 16.892], [4.379, 6.017, 5.859], [0.457, 5.007, 10.983], [1.183, 1.844, 6.698], [1.575, 10.42, 13.998], [5.439, 3.498, 13.37], [8.23, 1.545, 14.168], [5.341, 3.475, 5.6], [5.604, 10.055, 9.223], [6.629, 2.994, 12.389], [3.704, 10.429, 7.375], [3.813, 7.754, 7.828], [3.624, 2.023, 12.188], [10.263, 6.997, 9.387], [9.352, 4.511, 7.265], [2.787, 3.875, 5.961], [8.594, 4.44, 13.899], [4.206, 8.718, 5.481], [3.891, 3.057, 13.536], [10.199, 9.698, 9.078], [5.942, 2.656, 10.944], [1.206, 2.55, 14.286], [8.457, 6.037, 10.871], [7.197, 1.58, 5.322], [6.804, 8.34, 10.955], [3.212, 4.424, 9.025], [5.863, 5.925, 11.484], [8.646, 0.603, 7.315], [3.676, 3.884, 10.457], [1.56, 3.396, 6.909], [2.054, 3.38, 8.454], [3.183, 7.51, 9.255], [4.117, 10.02, 15.276], [0.354, 8.422, 9.913], [4.02, 0.993, 16.025], [1.907, 8.438, 9.441], [7.62, 7.162, 7.62], [9.89, 1.242, 5.079], [4.726, 0.668, 8.405], [5.445, 9.169, 10.597], [3.802, 1.796, 14.558], [8.622, 8.436, 7.617], [0.574, 1.14, 14.544], [6.92, 6.704, 9.003], [3.945, 1.469, 9.568], [7.813, 4.075, 12.482], [9.582, 4.357, 8.861], [0.354, 4.46, 6.63], [0.219, 8.836, 11.447], [4.675, 0.869, 5.145], [4.265, 4.461, 6.314], [9.685, 0.961, 13.666], [3.661, 10.243, 5.75], [2.775, 5.948, 9.32], [8.454, 5.859, 7.036], [3.216, 8.344, 13.433], [5.608, 1.663, 7.482], [7.239, 1.568, 12.879], [6.298, 7.531, 6.733], [4.926, 5.03, 20.372], [6.63, 1.481, 23.919], [10.481, 6.811, 18.338], [5.192, 1.48, 22.393], [1.266, 4.556, 14.857], [10.447, 4.975, 22.389], [6.304, 10.229, 22.106], [9.074, 4.974, 23.857], [3.778, 6.735, 21.913], [10.442, 1.48, 22.39], [1.976, 8.481, 16.914], [5.189, 8.481, 22.399], [3.776, 10.233, 21.91], [7.777, 10.228, 23.491], [9.036, 3.22, 21.906], [3.992, 6.716, 19.732], [7.78, 6.728, 23.491], [7.78, 3.225, 23.489], [4.9, 3.346, 18.281], [1.631, 6.527, 14.681], [3.818, 8.485, 23.871], [8.798, 3.138, 19.709], [7.624, 10.457, 18.04], [9.03, 6.73, 21.906], [3.77, 10.048, 19.807], [8.821, 10.302, 19.819], [1.378, 8.48, 23.918], [10.313, 4.908, 20.177], [2.527, 6.73, 23.495], [3.651, 3.491, 19.759], [6.313, 3.228, 22.098], [10.158, 1.393, 20.19], [10.121, 10.092, 18.155], [0.878, 4.706, 18.138], [1.063, 3.228, 22.098], [6.635, 4.976, 23.919], [1.019, 1.426, 18.02], [5.07, 10.021, 18.304], [5.071, 8.476, 20.334], [2.529, 3.228, 23.492], [7.81, 4.914, 20.023], [10.226, 8.559, 20.323], [1.056, 6.73, 22.105], [2.615, 8.208, 19.779], [1.054, 10.231, 22.104], [8.926, 6.536, 19.758], [2.525, 10.231, 23.495], [9.07, 8.48, 23.861], [10.138, 4.676, 13.63], [6.455, 8.506, 18.171], [3.82, 1.48, 23.867], [3.785, 3.226, 21.91], [8.85, 9.982, 16.435], [6.305, 6.731, 22.107], [1.383, 4.977, 23.918], [10.441, 8.48, 22.391], [5.196, 4.977, 22.394], [7.531, 2.955, 18.111], [1.984, 4.073, 16.645], [7.882, 6.374, 17.879], [9.026, 10.23, 21.904], [7.563, 8.412, 16.473], [7.96, 5.696, 14.716], [6.63, 8.479, 23.921], [4.636, 1.482, 20.131], [2.629, 5.332, 19.172], [1.377, 1.483, 23.919], [7.564, 1.412, 20.121], [1.018, 8.58, 18.672], [10.149, 3.055, 18.128], [3.824, 4.979, 23.863], [9.07, 1.475, 23.864], [8.936, 6.662, 16.166], [5.132, 6.983, 18.111], [1.564, 8.358, 15.042], [6.138, 1.575, 18.43], [7.712, 0.518, 15.255], [5.423, 1.477, 16.557], [7.775, 8.38, 19.664], [0.079, 0.842, 16.07], [1.936, 2.854, 19.097], [0.443, 2.979, 11.289], [0.319, 0.453, 11.375], [9.998, 8.422, 15.558], [3.03, 4.364, 13.698], [4.421, 6.841, 12.641], [10.284, 5.233, 16.347], [8.372, 3.047, 14.756], [1.944, 0.007, 19.154], [3.627, 10.315, 13.393], [6.323, 4.896, 17.965], [4.933, 10.035, 11.851]]}, "structure_after_r2SCAN": {"cell_angstrom": [10.5, 10.5, 29.0], "elements": "Si O O Si Si Si Si O O Si Si O Si O O O O O O Si O O Si O O O O Si O Si O Si O O O O O O Si O O O Si O Si O Si Si O Si O Si Si O O Si O O O O O O O Si O Si O O O O O O O O O Hf Hf Hf O O O Hf O Hf O Hf O Hf Hf Hf O O O Hf O O Hf Hf O O Hf Hf O O O Hf O O Hf O O Hf O O O O O Hf Hf O O Hf O O Hf O O Hf Hf O O O O O O O O O O O Hf O O O Zr O Zr Zr O O O O O Hg Hg O O Hg O O O Zr Hg O", "tags": "00011000001101010111011001100101111101110100111110001101111001001010101012121222221222212211211211212121112211121121212211221222211121121121112211111111111111111111", "positions_angstrom": [[0.76, 0.581, 5.772], [4.452, 4.374, 7.938], [8.65, 3.185, 6.661], [4.406, 2.352, 10.847], [9.847, 5.522, 10.058], [4.683, 7.5, 6.472], [5.706, 1.906, 5.865], [0.191, 9.733, 6.479], [2.17, 0.05, 5.12], [8.631, 1.666, 6.072], [7.072, 6.635, 10.63], [4.343, 7.908, 10.31], [9.533, 9.768, 7.622], [2.914, 0.577, 16.949], [4.379, 6.017, 5.859], [0.492, 4.958, 11.006], [1.183, 1.844, 6.698], [1.702, 9.924, 14.154], [5.659, 3.084, 13.566], [8.361, 1.016, 14.31], [5.341, 3.475, 5.6], [5.602, 10.023, 9.229], [6.786, 2.559, 12.52], [3.704, 10.429, 7.375], [3.813, 7.754, 7.828], [3.712, 1.862, 12.266], [10.279, 6.964, 9.393], [9.352, 4.511, 7.265], [2.787, 3.875, 5.961], [8.8, 3.871, 14.026], [4.206, 8.718, 5.481], [4.106, 2.662, 13.691], [10.23, 9.676, 9.069], [6.018, 2.389, 11.09], [1.434, 2.014, 14.712], [8.506, 5.944, 10.908], [7.197, 1.58, 5.322], [6.837, 8.252, 10.955], [3.249, 4.363, 9.056], [5.982, 5.761, 11.46], [8.646, 0.603, 7.315], [3.786, 3.793, 10.474], [1.56, 3.396, 6.909], [2.054, 3.38, 8.454], [3.2, 7.45, 9.252], [4.342, 9.519, 15.284], [0.373, 8.392, 9.907], [4.251, 0.449, 16.084], [1.94, 8.39, 9.482], [7.62, 7.162, 7.62], [9.89, 1.242, 5.079], [4.726, 0.668, 8.405], [5.48, 9.07, 10.556], [4.066, 1.324, 14.65], [8.622, 8.436, 7.617], [0.723, 0.62, 14.75], [6.96, 6.658, 9.004], [3.966, 1.416, 9.614], [8.011, 3.609, 12.599], [9.582, 4.357, 8.861], [0.354, 4.46, 6.63], [0.221, 8.793, 11.447], [4.675, 0.869, 5.145], [4.265, 4.461, 6.314], [9.863, 0.567, 13.833], [3.661, 10.243, 5.75], [2.812, 5.886, 9.369], [8.454, 5.859, 7.036], [3.281, 7.939, 13.482], [5.608, 1.663, 7.482], [7.361, 1.102, 13.018], [6.298, 7.531, 6.733], [5.36, 4.25, 20.576], [7.093, 0.731, 24.129], [10.909, 6.08, 18.568], [5.654, 0.73, 22.603], [1.498, 4.026, 15.06], [10.91, 4.225, 22.599], [6.767, 9.479, 22.316], [9.537, 4.224, 24.067], [4.241, 5.985, 22.124], [10.905, 0.729, 22.6], [2.255, 7.837, 17.017], [5.652, 7.731, 22.609], [4.239, 9.483, 22.121], [8.24, 9.478, 23.701], [9.499, 2.47, 22.116], [4.375, 5.943, 20.016], [8.243, 5.977, 23.701], [8.243, 2.474, 23.699], [5.332, 2.754, 18.457], [1.583, 6.031, 14.748], [4.281, 7.735, 24.081], [9.243, 2.475, 19.986], [7.938, 9.758, 18.266], [9.493, 5.98, 22.117], [4.144, 9.294, 20.01], [9.252, 9.596, 20.033], [1.841, 7.73, 24.128], [10.743, 4.167, 20.402], [2.99, 5.98, 23.706], [4.021, 2.763, 20.005], [6.776, 2.478, 22.308], [10.596, 0.656, 20.396], [10.459, 9.364, 18.338], [1.265, 4.025, 18.329], [1.526, 2.477, 22.308], [7.098, 4.226, 24.129], [1.34, 0.688, 18.198], [5.438, 9.289, 18.499], [5.505, 7.71, 20.489], [2.992, 2.477, 23.702], [8.245, 4.222, 20.287], [10.662, 7.833, 20.516], [1.519, 5.979, 22.315], [3.051, 7.468, 19.872], [1.517, 9.48, 22.315], [9.393, 5.833, 20.003], [2.988, 9.481, 23.705], [9.533, 7.729, 24.072], [10.361, 4.014, 13.788], [6.824, 7.777, 18.471], [4.283, 0.73, 24.077], [4.248, 2.476, 22.12], [9.103, 9.35, 16.595], [6.768, 5.98, 22.318], [1.846, 4.227, 24.128], [10.904, 7.73, 22.601], [5.659, 4.227, 22.604], [7.835, 2.448, 18.296], [2.442, 3.774, 16.836], [8.295, 5.551, 18.098], [9.489, 9.48, 22.114], [7.908, 7.666, 16.775], [8.257, 5.17, 14.862], [7.093, 7.729, 24.131], [5.041, 0.771, 20.241], [3.009, 4.577, 19.509], [1.84, 0.733, 24.13], [7.993, 0.78, 20.217], [1.41, 7.88, 18.81], [10.508, 2.341, 18.354], [4.286, 4.228, 24.073], [9.533, 0.724, 24.074], [9.307, 6.025, 16.271], [5.671, 6.014, 18.394], [1.791, 7.841, 15.131], [6.463, 0.82, 18.606], [7.964, -0.092, 15.399], [5.621, 0.848, 16.791], [8.218, 7.658, 19.863], [0.249, 0.2, 16.268], [2.37, 2.138, 19.162], [0.479, 2.926, 11.304], [0.361, 0.399, 11.404], [10.231, 7.86, 15.716], [3.231, 3.932, 13.965], [4.568, 6.635, 12.581], [10.518, 4.502, 16.592], [8.438, 2.524, 14.918], [2.361, -0.712, 19.29], [3.706, 9.918, 13.432], [6.768, 4.19, 18.271], [4.947, 9.849, 11.879]]}, "run_times": ["melt and quench of 2 cells with the learned potential PET-MAD, 64 runs (164 atoms): 2,432 to 6,068 s each on 4 vCPUs (AMD EPYC, Intel Xeon).", "r²SCAN relaxation, 117 runs (164 atoms): 139 to 2,108 s each on 16 vCPUs (AMD EPYC, Intel Xeon).", "HSE06 single point, 2 runs (164 atoms): 415 to 482 s each on 16 vCPUs (AMD EPYC)."]}